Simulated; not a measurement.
{"formula": "Cs3RhF7", "space_group": "P4/mbm", "property": "a calculation that gave no result", "of": {"calculation": "magnetocrystalline anisotropy", "settings": {"functional": "r2SCAN", "self-consistent": false}}, "method": {"name": "magnetocrystalline anisotropy, for the crystal as relaxed in r²SCAN", "program": "dft"}, "notes": ["The remaining notes are on the crystal's structure and ground state.", "r²SCAN can choose the wrong magnetic order, or give one to a crystal that really has none."], "caution": "The crystal's structure or ground state is in some doubt; see the notes after the results.", "structure": {"cell": {"a": 8.408, "c": 6.33}, "sites": [["Cs", "2a", 0, 0, 0], ["Cs", "4h", 0.188, 0.688, 0.5], ["Rh", "2d", 0, 0.5, 0], ["F", "2b", 0, 0, 0.5], ["F", "4g", 0.1599, 0.6599, 0], ["F", "8k", 0.386, 0.886, 0.2166]], "relaxed_in": "r²SCAN", "starting_structure": "a calculated one from the Alexandria database"}, "ground_state": {"method": "r²SCAN", "program": "dft", "energy_above_hull_meV_per_atom": 0, "magnetic_order": "ferromagnetic", "kind_of_order_is_decided_in_this_method": false}, "notes_on_the_results": {"notes": ["The anisotropy is not settled, since the spins' response to spin–orbit coupling could not be solved in second variation. Self-consistent runs, which don't need that response, weren't made.", "The remaining notes are on the crystal's structure and ground state.", "The magnetic order is undecided, since the lowest states are too close to rank with confidence.", "Without a U, the gap in r²SCAN of a compound with moments on an open d shell can be several times too narrow.", "The ground state leaves out spin–orbit coupling, which is strong on Rh, and can change or remove the moments, and with them the order and any gap."]}, "run_times": {"this_calculation": ["r²SCAN single point with force-theorem magnetic anisotropy, stopped by an error (22 atoms, 54 k-points, spin-polarised): 24 s on 16 vCPUs (AMD EPYC).", "r²SCAN single point (22 atoms, 54 k-points, spin-polarised): 53 s on 4 vCPUs (Intel Xeon).", "pymatgen, Ewald sums of magnetic dipoles: 1 s on 4 vCPUs (AMD EPYC).", "Together these used 10 vCPU-minutes."]}}